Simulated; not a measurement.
{"formula": "BaNiIr2", "space_group": "R-3m", "property": "magnetic moments under pressure", "method": {"name": "r²SCAN, from cells of slightly less and more volume with the shape and atoms relaxed, at 0 K", "program": "dft", "known_error": "In our tests of r²SCAN on three strongly magnetic metals, the net moment's fall with pressure was within 12% of the measured one in two of them, but three times too small in YFe₂, and in 29 crystals whose d ln m/d ln V was 1 or more, another meta-GGA found no magnetic order in half, and typically differed by a factor of two in the rest."}, "notes": ["The values leave out spin–orbit coupling.", "The remaining notes are on the crystal's structure and ground state.", "r²SCAN can give a metal moments that are too large, or that the real one lacks, and can choose the wrong order."], "caution": "The crystal's structure or ground state is in some doubt; see the notes after the results.", "structure": {"cell": {"a": 4.336, "c": 16.912}, "sites": [["Ba", "3a", 0, 0, 0], ["Ni", "3b", 0, 0, 0.5], ["Ir", "6c", 0, 0, 0.1788]], "relaxed_in": "r²SCAN", "starting_structure": "a calculated one from the Alexandria database"}, "values": {"log_moment_slope_with_log_volume": 1.71, "hydrostatic_bulk_modulus_GPa": 94.2}, "ground_state": {"method": "r²SCAN", "program": "dft", "energy_above_hull_meV_per_atom": 102, "magnetic_order": "antiferromagnetic", "kind_of_order_is_decided_in_this_method": false}, "notes_on_the_results": {"notes": ["With 2% less and more volume (steps of 0.02 in ln V), and the shape and atoms relaxed, in the same magnetic order, the pressure changes by +1.96 and −1.80 GPa, which is a bulk modulus of 94.2 GPa. Each 1% of volume changes a by 0.23% and c by 0.55%.", "The integral of the spin density's size, which is 0.38 μB per atom, changes by −3.04% when squeezed and by +3.78% when stretched, so d ln m/d ln V is 1.71.", "The remaining notes are on the crystal's structure and ground state.", "Another structure of this formula, one from Alexandria in space group R3m, lies 37 meV per atom below the crystal.", "The magnetic order is undecided, since the lowest states are too close to rank with confidence."]}, "run_times": {"this_property": ["r²SCAN relaxation in a fixed cell, 5 runs (8 atoms, 578 k-points, spin-polarised): from 17 s (1 step) to 30 s (3 steps) on 16 vCPUs (Intel Xeon), summing to 2.0 min."]}}